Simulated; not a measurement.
{"formula": "Al2SiO5", "space_group": "P-1", "property": "pair of antisites", "of": {"defect": "Al and Si on each other's sites", "charge": 0}, "method": {"name": "r²SCAN supercell, relaxed in a fixed cell", "program": "dft", "known_error": "It wasn't checked against measurement; in seven tests a larger cell changed it by up to 0.34 eV, and may change it by more where the two atoms aren't neighbours or leave their sites."}, "notes": ["Two nearby atoms of unlike elements, from among Al and Si, were exchanged in a supercell of 128 atoms that repeats every 9.9 Å, and all atoms were relaxed in the fixed cell.", "Only the neutral defect was calculated, though in a crystal with a gap a charged one may cost less.", "An element's sites are numbered in the order in which the structure lists them.", "The remaining notes are on the crystal's structure and ground state.", "The gap in r²SCAN is typically 20 to 30% too narrow, by our tests."], "structure": {"cell": {"a": 5.572, "b": 7.126, "c": 7.851, "alpha": 74, "beta": 89.97, "gamma": 78.88}, "sites": [["Al", "2i", 0.042, 0.3246, 0.296], ["Al", "2i", 0.1405, 0.9004, 0.3864], ["Al", "2i", 0.3357, 0.1115, 0.083], ["Al", "2i", 0.4504, 0.7028, 0.6988], ["Si", "2i", 0.2065, 0.7037, 0.065], ["Si", "2i", 0.3106, 0.2912, 0.6684], ["O", "2i", 0.0344, 0.2911, 0.0533], ["O", "2i", 0.0711, 0.2823, 0.5547], ["O", "2i", 0.1392, 0.8785, 0.6307], ["O", "2i", 0.1669, 0.8914, 0.1524], ["O", "2i", 0.2558, 0.4983, 0.2309], ["O", "2i", 0.2555, 0.501, 0.7249], ["O", "2i", 0.3192, 0.1224, 0.3151], ["O", "2i", 0.3711, 0.1094, 0.8532], ["O", "2i", 0.4353, 0.7167, 0.9354], ["O", "2i", 0.4549, 0.7249, 0.4546]], "relaxed_in": "r²SCAN", "starting_structure": "a measured one from the Crystallography Open Database"}, "values": {"energy_to_exchange_two_nearby_atoms_eV": 1.45}, "ground_state": {"method": "r²SCAN", "program": "dft", "energy_above_hull_meV_per_atom": 0, "magnetic_order": "none"}, "notes_on_the_results": {"notes": ["The cheapest pair is Al3–Si2 (3.15 Å), whose exchange takes 1.45 eV.", "The mean distance to the atoms that were nearest to each site goes from 1.90 to 1.80 Å with Si on Al3's site and from 1.64 to 1.75 Å with Al on Si2's site.", "The crystal's gap in r²SCAN is 6.63 eV, and the swap leaves no level deep in it, and no free electrons or holes. Its filled levels lie up to about 0.2 eV above the valence band.", "A learned potential (PET-OMat) gave DFT its first guesses, and found no other low minimum by pushing the atoms around this pair, leaving aside any in which it goes back. Also relaxed: Al1–Si2 (3.21 Å), at the same energy; Al1–Si1 (3.11 Å), 0.01 eV higher; Al1–Si2 (3.13 Å), 0.02 eV higher; Al1–Si1 (3.23 Å), 0.03 eV higher; Al3–Si2 (3.27 Å), 0.03 eV higher; Al3–Si1 (3.14 Å), 0.06 eV higher; Al3–Si1 (3.16 Å), 0.08 eV higher; Al2–Si2 (3.18 Å), 0.23 eV higher; Al2–Si2 (3.16 Å), 0.24 eV higher; Al2–Si1 (3.20 Å), 0.24 eV higher; Al4–Si1 (3.22 Å), 0.34 eV higher; Al4–Si2 (3.17 Å), 0.34 eV higher; and 2 more."]}, "run_times": {"this_property": ["The learned potential PET-OMat, relaxations of a supercell with an antisite pair (128 atoms, 15 defect positions): 3.3 min on 16 vCPUs (AMD EPYC).", "r²SCAN relaxation in a fixed cell, 16 runs (128 atoms, 8 k-points): from 97 s (4 steps) to 6.3 min (5 steps) on 16 vCPUs, summing to 47 min.", "r²SCAN single point, 40 runs: from 4 s (32 atoms, 32 k-points) to 4.8 min (128 atoms, 8 k-points, spin-polarised) on 16 vCPUs, summing to 89 min.", "Together these used 37 vCPU-hours.", "Its runs, timed or not, include those on the perfect crystal."]}}